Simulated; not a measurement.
{"formula": "CeOsSi", "space_group": "P4/nmm", "property": "relaxed structure and formation energy", "method": {"name": "r²SCAN", "program": "dft", "known_error": "On alloys and other crystals with few anions or none in our tests, it missed measured formation enthalpies by 0.05 eV per atom and volumes by 1.5% on average."}, "notes": ["A learned potential took the relaxation's first steps, and DFT finished it. No distortion of lower symmetry was looked for, except any that an order of spins or orbitals brings, so the crystal may be unstable against one.", "The values with spin–orbit coupling rest on a further run, with no atom moved and the spins started along c. All the others leave it out.", "The hull is built from a list of measured and predicted phases of these elements, in the same method. Most of those were relaxed by a learned potential and then loosely by DFT, which in a few left the potential's cell as it was.", "In our tests the cohesive energies of 22 transition metals missed by 0.4 eV per atom on average, and a compound carries its elements' errors in proportion.", "The states at the Fermi level are averaged over about 0.1 eV.", "The formation energy is relative to fcc Ce, hcp Os and diamond Si.", "A real form can lie above another if it is made at high pressure or temperature. DFT can also misrank two forms, as r²SCAN puts rutile above anatase, and hcp Co above bcc.", "r²SCAN leaves the 4f electron of trivalent Ce at the Fermi level, which can make an insulator a metal. A partly filled 4f shell has several states in r²SCAN, and a calculation can end in one that is up to 0.1 eV per atom above the lowest.", "r²SCAN can give a metal moments that are too large, or that the real one lacks, and can choose the wrong order.", "The moment on Ce is the spin alone, without the orbital moment, which opposes the spin and is usually larger."], "caution": "Some of these results are doubtful; see the notes after them.", "structure": {"origin_choice": 2, "cell": {"a": 4.215, "c": 6.901}, "sites": [["Ce", "2c", 0.25, 0.25, 0.3181], ["Os", "2a", 0.75, 0.25, 0], ["Si", "2c", 0.25, 0.25, 0.8224]], "relaxed_in": "r²SCAN", "before_relaxation": {"source": "a measured one from the Crystallography Open Database", "space_group": "P4/nmm", "origin_choice": 2, "cell": {"a": 4.159, "c": 6.943}, "sites": [["Ce", "2c", 0.25, 0.25, 0.321], ["Os", "2a", 0.75, 0.25, 0], ["Si", "2c", 0.25, 0.25, 0.825]]}}, "values": {"formation_energy_eV_per_atom": -0.703, "energy_above_hull_meV_per_atom": 19, "cohesive_energy_eV_per_atom": 6.29, "band_gap_eV": 0.0, "states_at_fermi_level_per_eV_per_atom": 0.94, "unenhanced_sommerfeld_coefficient_mJ_per_K2_per_mol_of_atoms": 2.23, "density_g_per_cm3": 9.71, "volume_Å3_per_atom": 20.44, "magnetic_order": "antiferromagnetic", "kind_of_order_is_decided_in_this_method": false, "net_moment_μB_per_formula_unit": 0.0, "formation_energy_with_spin_orbit_eV_per_atom": -0.695, "band_gap_with_spin_orbit_eV": 0.0, "states_at_fermi_level_with_spin_orbit_per_eV_per_atom": 0.97, "dimensions_of_bonding": 3, "is_polar": false, "nearest_neighbours_Å": {"Os–Si": 2.44, "Ce–Os": 3.04}, "neighbours": {"Ce": "4 Os at 3.04 Å, 6 Si (4 at 3.13, 1 at 3.42 and 1 at 3.48 Å) and 4 Ce at 3.90 Å", "Os": "4 Si at 2.44 Å, 4 Os at 2.98 Å and 4 Ce at 3.04 Å", "Si": "4 Os at 2.44 Å and 6 Ce (4 at 3.13, 1 at 3.42 and 1 at 3.48 Å)"}, "shortest_distances_of_other_pairs_Å": {"Si–Si": 3.86}, "lowest_mixture_of_other_formulas": [{"formula": "Ce3Os2Si2", "space_group": "Pbcm", "share_of_atoms": 0.583, "formation_energy_eV_per_atom": -0.617, "structure_is_from": "Alexandria"}, {"formula": "CeOs2Si2", "space_group": "I4/mmm", "share_of_atoms": 0.417, "formation_energy_eV_per_atom": -0.775, "structure_is_from": "the Materials Project"}], "energy_above_that_mixture_meV_per_atom": -21}, "measured": ["Measured at an unlisted temperature: a = 4.159 Å and c = 6.943 Å (Welter et al., Journal of Alloys and Compounds 202, 165, 1993; COD 1536483). The relaxed volume is 2.1% larger. In the measured cell, the relaxed fractional coordinates put every atom within 0.02 Å of its measured place.", "The measured valence of the f ion is 3.16, by L3-edge x-ray absorption, on a powder (Isnard et al., Journal of Synchrotron Radiation, 1999).", "Measured: volume 20.02 Å³/atom (diffraction)."], "notes_on_the_results": {"notes": ["The crystal lies 19 meV per atom above another structure of this formula, one from Alexandria in space group Pnma. That structure has a formation energy of −0.723 eV per atom and 18.0 Å³ per atom, and is listed with 12 atoms in its primitive cell. On its own mesh of k-points, that structure's gap is zero in r²SCAN.", "The relaxed crystal is itself among the listed phases, one from the Materials Project, and the Materials Project or the COD lists a sample in its space group.", "The magnetic order is undecided, since the lowest states are too close to rank with confidence."]}, "run_times": {"relaxation_and_ground_state": ["r²SCAN single point, 11 runs: from 17 s (6 atoms, 384 k-points, light settings) to 2.4 min (6 atoms, 784 k-points, spin-polarised) on 4 vCPUs (AMD EPYC), summing to 11 min.", "r²SCAN single point, 6 runs (spin-polarised): from 26 s (12 atoms, 200 k-points, light settings) to 57 s (24 atoms, 96 k-points, light settings) on 16 vCPUs (AMD EPYC), summing to 4.0 min.", "r²SCAN relaxation, 2 runs (spin-polarised): 51 s (6 atoms, 300 k-points, 7 steps) and 66 s (12 atoms, 243 k-points, 6 steps) on 16 vCPUs (AMD EPYC).", "r²SCAN single point with band energies (12 atoms, 392 k-points, bands at 111 k-points, spin-polarised): 46 s on 16 vCPUs (AMD EPYC).", "r²SCAN single point with density of states (12 atoms, 147 k-points, 1,176-point k-mesh for the density of states, spin-polarised): 25 s on 16 vCPUs (AMD EPYC).", "r²SCAN+SOC single point with density of states (12 atoms, 147 k-points, 1,176-point k-mesh for the density of states): 5.2 min on 16 vCPUs (AMD EPYC).", "Together these used 4.0 vCPU-hours."]}}